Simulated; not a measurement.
{"material": "HfPt₃ on InGaP₂(001)", "family": "metallic compounds on III–V and II–VI semiconductors", "design": {"semiconductor": "InGaP2", "face": "(001)", "contact": "HfPt3"}, "name": "HfPt₃ on InGaP₂(001)", "semiconductor": "InGaP2", "semiconductor_face": "(001)", "contact": "HfPt3", "contact_structure": "relaxed from COD 1523507", "contact_space_group": "P6_3/mmc", "spin": "none, so any magnetic order is left out", "terminating_element": null, "segregated_element": null, "method": "Periodic cells of alternating semiconductor and contact, each with two interfaces and its own orientation of the contact, which takes the strain. The learned potential PET-MAD chose each cell's endings and arrangement. Our DFT code then relaxed all but the semiconductor's middle in r²SCAN (PAW, 480 eV). A barrier joins r²SCAN's Fermi level to the bulk's HSE06 band edges through the electrostatic potential in that middle, with spin–orbit coupling in the valence edge. It and the interface energy are means of the cell's two interfaces. The interface energy is against the bulk semiconductor and the strained contact, whose strain energy is the learned potential's, at the chemical potentials given, which are in the middle of any range that is left free, and against the pure element for any added atoms. That with no reservoir has each cell at the potentials that favour it least, of those that the two crystals allow with the difference between the two mixed elements held as given. A relaxation has settled once its forces are under 0.12 eV/Å and the next step promises under 0.03 eV, or once they are under 0.35 eV/Å and two steps have gained under 0.03 eV.", "check_against_measurements": {"summary": "This method failed its comparison with measurements on such contacts. Against 47 published barriers of cleanly laid contacts on III–V crystals, nearly all pure metals and two on an antimony-covered face, it was 0.30 eV off (root mean square), and 0.19 eV too low on average. The difference between two contacts on one crystal was 0.22 eV off, which is worse than the 0.17 eV of predicting none, though the difference between two semiconductors under one metal did beat that. These compounds, the ordered alloys and interface energies are unchecked. So these values are this method's, and aren't known to be a real contact's.", "properties": {}}, "notes": ["with one cell, the barrier is that of the arrangement found, and another search could give a different one", "every interface is clean and at 0 K; the search lets the outer 3 to 4 Å of each crystal mix, which for a reactive metal can take up most or all of the contact, as that may be only 11 Å thick", "the search is short and can miss the lowest arrangement, and the barriers have no image lowering or band bending", "the k-mesh is shifted to leave out the zone's centre, so states at a band's very edge aren't sampled; a negative barrier means that the Fermi level lies in the band, and its size is rough", "VASP supplied the band edges' small steps from the k-mesh to the true extrema, and the spin–orbit shift", "the two mixed elements' chemical potentials differ as the energies of formation of InP and GaP do, or as nearly as the contact allows", "InGaP₂ is an ordered crystal, which stands for the alloy with equal parts"], "caution": "Some of these results are doubtful; see the notes after them.", "electron_barrier_eV": 1.01, "hole_barrier_eV": 0.72, "hse06_band_gap_eV": 1.73, "interface_energy_J_per_m2": 1.08, "interface_energy_with_no_reservoir_J_per_m2": 1.3, "values_are": "means over the cells", "cells_without_a_result": 0, "barrier_standard_error_eV": 0.14, "barrier_standard_error_is": "from the 0.14 eV by which such a contact's cells usually scatter", "chemical_potentials_against_the_elements_eV": {"In": -0.35, "Ga": -0.64, "P": -0.35, "Hf": -2.3, "Pt": -0.77}, "cells": [{"contact_face": "(0001)", "contact_strains_percent": [-0.1, -3.9], "area_angstrom2": 80.1, "formula": "Ga20Hf27In25P41Pt82", "electron_barrier_eV": 1.01, "hole_barrier_eV": 0.72, "interface_energy_J_per_m2": 1.08, "k_mesh": [6, 2, 1], "largest_force_eV_per_angstrom": 0.105, "relaxation_settled": true, "thickest_mixed_layer_angstrom": 0.0, "contact_atoms": 109, "contact_atoms_over_3.6_angstrom_from_the_semiconductors": 85, "structure_from_the_learned_potential": {"lattice_angstrom": [[4.002, 4.002, 0.0], [-12.006, 8.004, 0.0], [-2.637, 3.602, 46.794]], "species": ["Pt", "Pt", "Pt", "Pt", "Pt", "Pt", "Pt", "Pt", "Pt", "Hf", "Hf", "Hf", "Hf", "Hf", "Hf", "Pt", "Pt", "Pt", "Pt", "Pt", "Pt", "Pt", "Pt", "Pt", "Pt", "In", "In", "In", "In", "In", "P", "P", "P", "P", "P", "Ga", "Ga", "Ga", "Ga", "Ga", "P", "P", "P", "P", "P", "In", "In", "In", "In", "In", "P", "P", "P", "P", "P", "Ga", "Ga", "Ga", "Ga", "Ga", "P", "P", "P", "P", "P", "In", "In", "In", "In", "In", "P", "P", "P", "P", "P", "Ga", "Ga", "Ga", "Ga", "Ga", "P", "P", "P", "P", "P", "In", "In", "In", "In", "In", "P", "P", "P", "P", "P", "Ga", "Ga", "Ga", "Ga", "Ga", "P", "P", "P", "P", "P", "In", "In", "In", "In", "In", "P", "Pt", "Pt", "Pt", "Pt", "Pt", "Pt", "Pt", "Pt", "Pt", "Hf", "Hf", "Hf", "Hf", "Hf", "Hf", "Pt", "Pt", "Pt", "Pt", "Pt", "Pt", "Pt", "Pt", "Pt", "Pt", "Pt", "Pt", "Pt", "Pt", "Pt", "Pt", "Pt", "Pt", "Hf", "Hf", "Hf", "Pt", "Pt", "Pt", "Hf", "Hf", "Hf", "Pt", "Pt", "Pt", "Pt", "Pt", "Pt", "Pt", "Pt", "Pt", "Pt", "Pt", "Pt", "Pt", "Pt", "Pt", "Hf", "Hf", "Hf", "Pt", "Pt", "Pt", "Pt", "Pt", "Pt", "Hf", "Hf", "Hf", "Pt", "Pt", "Pt", "Pt", "Pt", "Pt", "Pt", "Pt", "Pt", "Pt", "Pt", "Pt", "Hf", "Hf", "Hf"], "cartesian_positions_angstrom": [[-5.768, 7.323, -14.85], [-6.443, 10.012, -14.84], [-5.092, 4.69, -14.822], [-3.13, 6.651, -14.814], [-11.094, 8.657, -14.792], [-8.472, 7.995, -14.801], [-0.402, 6.008, -14.775], [-1.77, 1.326, -14.756], [0.277, 3.37, -14.732], [-7.774, 5.314, -14.67], [-2.397, 4.02, -14.621], [-9.084, 10.68, -14.524], [-6.882, 8.459, -12.655], [-0.185, 1.781, -12.6], [-1.566, 7.166, -12.601], [-6.174, 5.865, -12.431], [-8.887, 6.466, -12.4], [-2.839, 2.446, -12.373], [-3.549, 5.17, -12.346], [-4.206, 7.838, -12.348], [-0.868, 4.456, -12.277], [-9.562, 9.064, -12.297], [-7.522, 11.108, -12.226], [1.795, 3.806, -12.092], [-4.27, 3.481, -10.24], [-2.165, 5.511, -9.95], [-5.945, 10.286, -9.969], [2.111, 2.171, -9.93], [-2.045, 1.559, -9.905], [-6.022, 5.577, -9.86], [0.019, 1.958, -8.432], [-0.03, 6.011, -8.32], [-7.933, 10.026, -8.346], [-8.003, 6.016, -8.331], [-4.035, 6.016, -8.279], [-7.964, 8.016, -7.028], [-4.018, 4.027, -6.976], [-4.016, 8.033, -7.005], [0.033, 0.01, -7.031], [-0.043, 3.922, -7.062], [-9.981, 8.012, -5.724], [-2.017, 8.002, -5.7], [-5.999, 8.007, -5.698], [1.994, 4.004, -5.759], [-1.999, 3.991, -5.712], [-6.003, 10.005, -4.164], [-2.001, 6.003, -4.164], [-6.003, 6.003, -4.164], [2.001, 2.001, -4.164], [-2.001, 2.001, -4.164], [-8.004, 6.003, -2.616], [0.0, 6.003, -2.616], [-4.002, 6.003, -2.616], [-8.004, 10.005, -2.616], [0.0, 2.001, -2.616], [-8.004, 8.004, -1.308], [-4.002, 4.002, -1.308], [-4.002, 8.004, -1.308], [0.0, 0.0, -1.308], [0.0, 4.002, -1.308], [-10.005, 8.004, 0.0], [-2.001, 8.004, 0.0], [-6.003, 8.004, 0.0], [2.001, 4.002, 0.0], [-2.001, 4.002, 0.0], [-6.003, 10.005, 1.549], [-2.001, 6.003, 1.549], [-6.003, 6.003, 1.549], [2.001, 2.001, 1.549], [-2.001, 2.001, 1.549], [-8.004, 6.003, 3.098], [0.0, 6.003, 3.098], [-4.002, 6.003, 3.098], [-8.004, 10.005, 3.098], [0.0, 2.001, 3.098], [-8.004, 8.004, 4.406], [-4.002, 4.002, 4.406], [-4.002, 8.004, 4.406], [0.0, 0.0, 4.406], [0.0, 4.002, 4.406], [-10.006, 8.0, 5.701], [-2.003, 7.978, 5.706], [-6.006, 7.991, 5.714], [2.002, 4.018, 5.715], [-1.993, 4.001, 5.712], [1.992, 2.002, 7.242], [-6.042, 5.973, 7.254], [-6.01, 10.003, 7.256], [-1.976, 2.018, 7.281], [-1.986, 5.991, 7.284], [-4.027, 5.941, 8.78], [-8.025, 10.016, 8.787], [-8.031, 5.977, 8.817], [0.032, 6.015, 8.84], [0.031, 2.01, 8.841], [-4.083, 7.915, 10.08], [-8.017, 8.023, 10.091], [-7.993, 11.991, 10.128], [0.078, 4.028, 10.146], [-4.011, 4.006, 10.175], [-2.114, 7.973, 11.375], [-10.002, 7.96, 11.411], [-6.066, 7.983, 11.426], [-1.903, 4.018, 11.438], [2.082, 4.034, 11.534], [-6.704, 5.966, 12.912], [-9.974, 9.93, 13.002], [-1.873, 6.06, 13.038], [-5.78, 9.964, 13.034], [-1.504, 2.106, 13.057], [-4.301, 5.05, 13.784], [0.415, 1.973, 15.193], [-4.831, 3.331, 15.323], [-10.887, 7.34, 15.326], [-0.198, 4.679, 15.356], [-8.919, 9.345, 15.397], [-6.211, 8.708, 15.451], [-5.504, 6.113, 15.477], [-3.524, 8.07, 15.497], [-2.241, 2.654, 15.513], [-8.202, 6.712, 15.701], [2.443, 3.998, 15.72], [-2.785, 5.38, 15.855], [-0.608, 3.184, 17.693], [-7.292, 9.862, 17.69], [-5.966, 4.499, 17.757], [0.07, 0.524, 17.841], [-6.591, 7.185, 17.885], [-9.298, 7.867, 17.889], [2.032, 2.482, 17.898], [-4.628, 9.173, 17.929], [1.374, 5.16, 17.935], [-3.29, 3.798, 17.961], [-1.232, 5.867, 17.979], [-3.967, 6.518, 17.97], [-0.169, 4.711, 20.264], [-10.845, 7.382, 20.208], [-5.515, 6.053, 20.258], [-3.493, 8.066, 20.265], [-2.155, 2.723, 20.269], [-8.834, 9.396, 20.236], [-4.831, 3.404, 20.289], [0.492, 2.051, 20.227], [-6.185, 8.724, 20.232], [-2.831, 5.396, 20.316], [2.506, 4.055, 20.268], [-8.177, 6.727, 20.271], [-4.406, 4.941, 22.632], [0.934, 3.6, 22.603], [-5.741, 10.273, 22.592], [0.291, 6.271, 22.594], [-10.385, 8.939, 22.559], [-5.051, 7.608, 22.585], [-7.044, 5.597, 22.614], [-1.702, 4.263, 22.629], [-8.372, 10.933, 22.595], [-2.379, 6.964, 22.632], [-1.042, 1.624, 22.608], [-7.716, 8.296, 22.601], [-4.835, 3.39, 24.975], [0.5, 2.055, 24.942], [-6.17, 8.725, 24.947], [-3.502, 8.06, 24.965], [-2.168, 2.724, 24.961], [-8.838, 9.391, 24.939], [-0.166, 4.724, 24.965], [-10.838, 7.39, 24.942], [-5.503, 6.058, 24.967], [-2.833, 5.393, 24.98], [2.502, 4.057, 24.949], [-8.171, 6.724, 24.954], [-3.295, 3.825, 27.317], [2.04, 2.485, 27.279], [-4.625, 9.154, 27.302], [1.367, 5.187, 27.297], [-9.305, 7.848, 27.288], [-3.964, 6.522, 27.32], [-5.957, 4.51, 27.351], [-0.626, 3.18, 27.337], [-7.295, 9.843, 27.313], [-1.265, 5.852, 27.327], [0.067, 0.51, 27.29], [-6.602, 7.178, 27.301], [-0.165, 4.733, 29.673], [-10.838, 7.393, 29.644], [-5.5, 6.064, 29.677], [-3.51, 8.056, 29.693], [-2.181, 2.723, 29.658], [-8.848, 9.382, 29.627], [-4.831, 3.389, 29.704], [0.503, 2.053, 29.646], [-6.172, 8.713, 29.647], [-2.834, 5.396, 29.66], [2.494, 4.054, 29.61], [-8.174, 6.716, 29.634]]}, "structure_relaxed_in_r2scan": {"lattice_angstrom": [[4.002, 4.002, 0.0], [-12.006, 8.004, 0.0], [-2.44, 4.014, 46.717]], "species": ["Pt", "Pt", "Pt", "Pt", "Pt", "Pt", "Pt", "Pt", "Pt", "Hf", "Hf", "Hf", "Hf", "Hf", "Hf", "Pt", "Pt", "Pt", "Pt", "Pt", "Pt", "Pt", "Pt", "Pt", "Pt", "In", "In", "In", "In", "In", "P", "P", "P", "P", "P", "Ga", "Ga", "Ga", "Ga", "Ga", "P", "P", "P", "P", "P", "In", "In", "In", "In", "In", "P", "P", "P", "P", "P", "Ga", "Ga", "Ga", "Ga", "Ga", "P", "P", "P", "P", "P", "In", "In", "In", "In", "In", "P", "P", "P", "P", "P", "Ga", "Ga", "Ga", "Ga", "Ga", "P", "P", "P", "P", "P", "In", "In", "In", "In", "In", "P", "P", "P", "P", "P", "Ga", "Ga", "Ga", "Ga", "Ga", "P", "P", "P", "P", "P", "In", "In", "In", "In", "In", "P", "Pt", "Pt", "Pt", "Pt", "Pt", "Pt", "Pt", "Pt", "Pt", "Hf", "Hf", "Hf", "Hf", "Hf", "Hf", "Pt", "Pt", "Pt", "Pt", "Pt", "Pt", "Pt", "Pt", "Pt", "Pt", "Pt", "Pt", "Pt", "Pt", "Pt", "Pt", "Pt", "Pt", "Hf", "Hf", "Hf", "Pt", "Pt", "Pt", "Hf", "Hf", "Hf", "Pt", "Pt", "Pt", "Pt", "Pt", "Pt", "Pt", "Pt", "Pt", "Pt", "Pt", "Pt", "Pt", "Pt", "Pt", "Hf", "Hf", "Hf", "Pt", "Pt", "Pt", "Pt", "Pt", "Pt", "Hf", "Hf", "Hf", "Pt", "Pt", "Pt", "Pt", "Pt", "Pt", "Pt", "Pt", "Pt", "Pt", "Pt", "Pt", "Hf", "Hf", "Hf"], "cartesian_positions_angstrom": [[-5.808, 7.116, -14.86], [-6.477, 9.822, -14.854], [-5.123, 4.496, -14.844], [-3.186, 6.434, -14.835], [-11.13, 8.457, -14.806], [-8.529, 7.786, -14.808], [-0.438, 5.789, -14.802], [-1.817, 1.113, -14.778], [0.231, 3.182, -14.739], [-7.818, 5.114, -14.679], [-2.44, 3.812, -14.628], [-9.124, 10.464, -14.577], [-6.935, 8.264, -12.664], [-0.219, 1.591, -12.626], [-1.63, 6.965, -12.675], [-6.24, 5.654, -12.435], [-8.933, 6.268, -12.432], [-2.912, 2.238, -12.418], [-3.628, 4.956, -12.382], [-4.261, 7.625, -12.406], [-0.918, 4.265, -12.278], [-9.6, 8.884, -12.323], [-7.57, 10.919, -12.29], [1.751, 3.63, -12.156], [-4.347, 3.351, -10.291], [-2.256, 5.396, -10.026], [-5.966, 10.34, -9.995], [2.124, 2.042, -9.974], [-2.082, 1.483, -9.944], [-5.995, 5.54, -9.837], [0.005, 1.935, -8.468], [-0.04, 6.026, -8.32], [-7.938, 10.01, -8.347], [-8.014, 6.006, -8.343], [-4.01, 5.992, -8.255], [-7.972, 8.0, -7.032], [-4.013, 4.006, -6.94], [-4.006, 8.033, -7.006], [0.009, -0.004, -7.038], [-0.052, 3.913, -7.094], [-9.995, 8.007, -5.726], [-2.021, 8.004, -5.688], [-6.0, 8.001, -5.704], [1.973, 4.001, -5.763], [-1.987, 3.989, -5.705], [-6.003, 10.005, -4.164], [-2.001, 6.003, -4.164], [-6.003, 6.003, -4.164], [2.001, 2.001, -4.164], [-2.001, 2.001, -4.164], [-8.004, 6.003, -2.616], [0.0, 6.003, -2.616], [-4.002, 6.003, -2.616], [-8.004, 10.005, -2.616], [0.0, 2.001, -2.616], [-8.004, 8.004, -1.308], [-4.002, 4.002, -1.308], [-4.002, 8.004, -1.308], [0.0, 0.0, -1.308], [0.0, 4.002, -1.308], [-10.005, 8.004, 0.0], [-2.001, 8.004, 0.0], [-6.003, 8.004, 0.0], [2.001, 4.002, 0.0], [-2.001, 4.002, 0.0], [-6.003, 10.005, 1.549], [-2.001, 6.003, 1.549], [-6.003, 6.003, 1.549], [2.001, 2.001, 1.549], [-2.001, 2.001, 1.549], [-8.004, 6.003, 3.098], [0.0, 6.003, 3.098], [-4.002, 6.003, 3.098], [-8.004, 10.005, 3.098], [0.0, 2.001, 3.098], [-8.004, 8.004, 4.406], [-4.002, 4.002, 4.406], [-4.002, 8.004, 4.406], [0.0, 0.0, 4.406], [0.0, 4.002, 4.406], [-10.006, 7.98, 5.704], [-2.008, 7.978, 5.704], [-6.013, 7.974, 5.718], [2.003, 4.011, 5.711], [-1.998, 4.013, 5.714], [2.001, 1.986, 7.224], [-6.058, 5.955, 7.263], [-6.022, 9.977, 7.262], [-1.982, 2.018, 7.264], [-2.001, 6.002, 7.29], [-4.045, 5.958, 8.794], [-8.03, 9.965, 8.793], [-8.049, 5.909, 8.84], [0.029, 6.021, 8.818], [0.035, 2.004, 8.802], [-4.122, 7.88, 10.168], [-8.057, 7.944, 10.083], [-8.017, 11.983, 10.072], [0.087, 4.019, 10.104], [-4.003, 4.01, 10.151], [-2.075, 7.878, 11.384], [-10.049, 7.939, 11.39], [-6.169, 7.938, 11.506], [-1.884, 4.05, 11.4], [2.087, 4.061, 11.49], [-6.52, 5.804, 12.988], [-9.977, 9.953, 12.943], [-1.484, 6.019, 13.058], [-6.277, 10.018, 13.086], [-1.513, 2.15, 13.03], [-4.053, 5.255, 13.748], [0.584, 2.248, 15.203], [-4.665, 3.633, 15.376], [-10.721, 7.617, 15.334], [-0.032, 4.98, 15.334], [-8.74, 9.595, 15.306], [-6.016, 8.941, 15.466], [-5.311, 6.362, 15.449], [-3.364, 8.369, 15.37], [-2.068, 2.925, 15.478], [-8.055, 6.982, 15.694], [2.609, 4.242, 15.67], [-2.62, 5.664, 15.826], [-0.49, 3.446, 17.658], [-7.17, 10.121, 17.664], [-5.839, 4.77, 17.71], [0.199, 0.783, 17.806], [-6.447, 7.458, 17.849], [-9.181, 8.135, 17.833], [2.147, 2.722, 17.816], [-4.497, 9.435, 17.9], [1.492, 5.424, 17.868], [-3.162, 4.054, 17.898], [-1.093, 6.139, 17.935], [-3.846, 6.809, 17.901], [-0.038, 4.948, 20.202], [-10.709, 7.619, 20.151], [-5.377, 6.29, 20.188], [-3.351, 8.306, 20.206], [-2.019, 2.961, 20.189], [-8.698, 9.643, 20.166], [-4.695, 3.646, 20.226], [0.63, 2.293, 20.167], [-6.046, 8.965, 20.181], [-2.696, 5.634, 20.262], [2.635, 4.294, 20.214], [-8.04, 6.972, 20.231], [-4.269, 5.154, 22.565], [1.066, 3.81, 22.534], [-5.603, 10.487, 22.529], [0.438, 6.486, 22.535], [-10.239, 9.158, 22.505], [-4.9, 7.826, 22.531], [-6.891, 5.815, 22.547], [-1.556, 4.476, 22.554], [-8.225, 11.15, 22.525], [-2.224, 7.193, 22.564], [-0.893, 1.852, 22.534], [-7.563, 8.531, 22.532], [-4.705, 3.62, 24.904], [0.631, 2.285, 24.874], [-6.038, 8.954, 24.878], [-3.369, 8.289, 24.896], [-2.036, 2.953, 24.891], [-8.706, 9.622, 24.87], [-0.038, 4.952, 24.891], [-10.706, 7.621, 24.868], [-5.373, 6.288, 24.895], [-2.703, 5.62, 24.903], [2.632, 4.286, 24.874], [-8.04, 6.953, 24.879], [-3.181, 4.051, 27.246], [2.156, 2.713, 27.208], [-4.509, 9.381, 27.227], [1.485, 5.429, 27.221], [-9.188, 8.094, 27.208], [-3.847, 6.764, 27.242], [-5.837, 4.75, 27.273], [-0.508, 3.419, 27.259], [-7.175, 10.087, 27.236], [-1.133, 6.095, 27.247], [0.196, 0.754, 27.211], [-6.469, 7.423, 27.228], [-0.027, 4.959, 29.594], [-10.698, 7.621, 29.559], [-5.358, 6.29, 29.602], [-3.377, 8.274, 29.61], [-2.055, 2.939, 29.582], [-8.711, 9.601, 29.551], [-4.704, 3.609, 29.62], [0.637, 2.279, 29.559], [-6.033, 8.942, 29.564], [-2.696, 5.609, 29.564], [2.629, 4.276, 29.529], [-8.036, 6.939, 29.532]]}}], "notes_on_the_results": {"notes": ["the search could add or remove atoms at the chemical potentials given, as if from a reservoir, and the interface energy includes what that gained; had the two crystals been their only source, with pure elements left over or the alloy's proportions shifted, the same cells would give 1.30 J/m², or less if those elements reacted in turn", "along (001) this ordered alloy is a stack of pure planes, and the search tried only three of each face's four endings, so which parent compound's layer meets the contact, and a surplus of up to a plane, may come from that limit or from only a slight preference"]}, "run_times": ["structure search with the learned potential PET-MAD (195 atoms): 1,423 s on 16 vCPUs (AMD EPYC).", "r²SCAN relaxation in our DFT code (195 atoms): 930 s on 16 vCPUs (AMD EPYC).", "r²SCAN single point in our DFT code (195 atoms): 1,324 s on 60 vCPUs (Intel Xeon)."]}